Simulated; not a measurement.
{"formula": "CoAsO2Cl", "space_group": "P2_1/m", "property": "relaxed structure and formation energy", "method": {"name": "r²SCAN+U (U = 2.3 eV on Co)", "program": "dft", "known_error": "On oxides and halides with a U in our tests, it missed measured formation enthalpies by 0.03 eV per atom and volumes by 1% on average. Its competing phases and elements may have used any of our builds. Put on one zero, their energies agreed within 0.13 meV per atom in nine of ten, but about one magnetic run in fifty ended in another state."}, "notes": ["A learned potential took the relaxation's first steps, and DFT finished it. No distortion of lower symmetry was looked for, except any that an order of spins or orbitals brings, so the crystal may be unstable against one.", "The hull is built from a list of measured and predicted phases of these elements, in the same method. Most of those were relaxed by a learned potential and then loosely by DFT, which in a few left the potential's cell as it was.", "The energies of the metals with a U, and of O₂, F₂ and Cl₂, each have a shift that is fitted to measured formation enthalpies.", "A label such as O1 counts that element's sites, in the structure's order.", "Our list of phases has no other structure of this formula, so none was compared.", "Its gap is called direct or indirect in the zone of the magnetic cell, which is twice as large as the crystal's primitive cell and folds its bands.", "In our tests on oxides, the gap in r²SCAN with a U missed measured ones by 0.5 eV on average, and was about as often too wide as too narrow.", "r²SCAN+U can choose the wrong magnetic order, or give one to a crystal that really has none."], "caution": "Some of these results are doubtful; see the notes after them.", "structure": {"cell": {"a": 5.82, "b": 3.748, "c": 6.997, "beta": 104.55}, "sites": [["Co", "2e", 0.1914, 0.25, 0.44], ["As", "2e", 0.1567, 0.25, 0.9035], ["O", "2e", 0.9628, 0.25, 0.0853], ["O", "2e", 0.9785, 0.25, 0.65], ["Cl", "2e", 0.5422, 0.25, 0.3213]], "relaxed_in": "r²SCAN+U (U = 2.3 eV on Co)", "before_relaxation": {"source": "a calculated one from the Open Quantum Materials Database", "space_group": "P2_1/m", "cell": {"a": 5.755, "b": 3.775, "c": 6.968, "beta": 104.41}, "sites": [["Co", "2e", 0.1885, 0.25, 0.436], ["As", "2e", 0.1644, 0.25, 0.9043], ["O", "2e", 0.9595, 0.25, 0.086], ["O", "2e", 0.9778, 0.25, 0.6471], ["Cl", "2e", 0.5393, 0.25, 0.3174]]}}, "values": {"formation_energy_eV_per_atom": -1.187, "energy_above_hull_meV_per_atom": 88, "band_gap_eV": 2.78, "gap_is_direct": false, "least_direct_gap_eV": 2.81, "density_g_per_cm3": 4.53, "volume_Å3_per_atom": 14.77, "magnetic_order": "antiferromagnetic", "kind_of_order_is_decided_in_this_method": true, "net_moment_μB_per_formula_unit": 0.0, "dimensions_of_bonding": 3, "is_polar": false, "nearest_neighbours_Å": {"As–O": 1.82, "Co–O": 2.14, "Co–Cl": 2.39}, "neighbours": {"Co": "4 O (2 at 2.14, 1 at 2.15 and 1 at 2.50 Å) and 3 Cl (1 at 2.39 and 2 at 2.72 Å)", "As": "4 O (1 at 1.82, 1 at 1.90 and 2 at 2.01 Å)", "O1": "3 As (1 at 1.90 and 2 at 2.01 Å) and 1 Co at 2.50 Å", "O2": "1 As at 1.82 Å and 3 Co (2 at 2.14 and 1 at 2.15 Å)", "Cl": "3 Co (1 at 2.39 and 2 at 2.72 Å)"}, "shortest_distances_of_other_pairs_Å": {"Co–Co": 3.18}, "lowest_mixture_of_other_formulas": [{"formula": "CoAs2O4", "space_group": "P4_2/mbc", "share_of_atoms": 0.7, "formation_energy_eV_per_atom": -1.362, "structure_is_from": "the Materials Project"}, {"formula": "CoCl2", "space_group": "R-3m", "share_of_atoms": 0.3, "formation_energy_eV_per_atom": -1.074, "structure_is_from": "the Materials Project"}], "energy_above_that_mixture_meV_per_atom": 88}, "notes_on_the_results": {"notes": ["Through its 4 O and 3 Cl, Co shares edges with 6 Co and 2 As, and corners with 2 As. Through its 4 O, As shares edges with 2 Co and 2 As, and corners with 2 Co and 2 As (As–O–As 138°).", "The formation energy is relative to Co's fitted energy, black As (not its usual form), O₂'s fitted energy and Cl₂'s fitted energy.", "The relaxed crystal is itself among the listed phases, one from Alexandria.", "Occupations of the d shells' natural orbitals, out of 1 for each spin, with U = 2.3 eV on Co: Co, majority 1.00 × 5 and minority 1.00, 0.99, 0.12, 0.09, 0.05.", "The electrons with a U may settle in several states, and this is the lowest that a search found in this cell."]}, "run_times": {"relaxation_and_ground_state": ["The learned potential PET-OMat, first guess at the structure, which DFT may not use (10 atoms): 7 s on 4 vCPUs (Intel Xeon).", "r²SCAN+U single point, 20 runs: from 5 s (10 atoms, 60 k-points, light settings) to 26 s (20 atoms, 20 k-points, spin-polarised, light settings) on 4 vCPUs (Intel Xeon), summing to 4.4 min.", "r²SCAN+U single point, 7 runs (spin-polarised): from 6 s (20 atoms, 36 k-points, light settings) to 43 s (20 atoms, 144 k-points) on 16 vCPUs (Intel Xeon), summing to 99 s.", "r²SCAN+U search for the lowest filling of the orbitals, 2 runs (spin-polarised, light settings): 24 s (10 atoms, 16 k-points) and 30 s (20 atoms, 12 k-points) on 4 vCPUs (Intel Xeon).", "r²SCAN+U relaxation (10 atoms, 60 k-points, spin-polarised, 9 steps): 12 s on 16 vCPUs (Intel Xeon).", "r²SCAN+U single point with band energies, 3 runs (20 atoms, 144 k-points, spin-polarised): from 17 s (bands at 53 k-points) to 36 s (bands at 132 k-points) on 16 vCPUs, summing to 83 s.", "Together these used 74 vCPU-minutes."]}}